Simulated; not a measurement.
{"formula": "Sr2RhIrO6", "space_group": "C2/m", "property": "relaxed structure and formation energy", "method": {"name": "r²SCAN", "program": "dft", "known_error": "On oxides and halides in our tests, it missed measured formation enthalpies by 0.07 eV per atom and volumes by 1% on average. Its competing phases and elements may have used any of our builds. Put on one zero, their energies agreed within 0.13 meV per atom in nine of ten, but about one magnetic run in fifty ended in another state."}, "notes": ["A learned potential took the relaxation's first steps, and DFT finished it. No distortion of lower symmetry was looked for, except any that an order of spins or orbitals brings, so the crystal may be unstable against one.", "The hull is built from a list of measured and predicted phases of these elements, in the same method. Most of those were relaxed by a learned potential and then loosely by DFT, which in a few left the potential's cell as it was.", "In our tests the cohesive energies of 22 transition metals missed by 0.4 eV per atom on average, and a compound carries its elements' errors in proportion.", "A label such as O1 counts that element's sites, in the structure's order.", "The formation energy is relative to fcc Sr (ferromagnetic in r²SCAN, unlike the real metal; the moments lower that metal by about 8 meV per Sr atom), fcc Rh, fcc Ir and O₂ molecules.", "Without a U, r²SCAN can turn an insulating oxide or halide with moments into a metal.", "The calculation leaves out spin–orbit coupling, which is strong on Ir, and can change or remove the moments, and with them the order and any gap.", "r²SCAN can give a metal moments that are too large, or that the real one lacks, and can choose the wrong order."], "caution": "Some of these results are doubtful; see the notes after them.", "values": {"formation_energy_eV_per_atom": -1.835, "energy_above_hull_meV_per_atom": 26, "cohesive_energy_eV_per_atom": 5.15, "band_gap_eV": 0.0, "states_at_fermi_level_per_eV_per_atom": 0.09, "unenhanced_sommerfeld_coefficient_mJ_per_K2_per_mol_of_atoms": 0.22, "density_g_per_cm3": 7.67, "volume_Å3_per_atom": 12.26, "magnetic_order": "antiferromagnetic", "kind_of_order_is_decided_in_this_method": true, "net_moment_μB_per_formula_unit": 0.0, "dimensions_of_bonding": 3, "is_polar": false, "nearest_neighbours_Å": {"Ir–O": 1.98, "Rh–O": 2.04, "Sr–O": 2.41}, "neighbours": {"Sr": "11 O at 2.41 to 3.09 Å [1 more O at 3.25 Å]", "Rh": "6 O (2 at 2.04 and 4 at 2.05 Å) [RhO₆ octahedron, angles 85 to 95°]", "Ir": "6 O (4 at 1.98 and 2 at 1.99 Å) [IrO₆ octahedron]", "O1": "1 Ir at 1.99 Å, 1 Rh at 2.04 Å (Ir–O–Rh 154°) and 3 Sr (1 at 2.41 and 2 at 2.80 Å)", "O2": "1 Ir at 1.98 Å, 1 Rh at 2.05 Å (Ir–O–Rh 159°) and 4 Sr (2 at 2.51 to 2.53 and 2 at 3.06 to 3.09 Å)"}, "shortest_distances_of_other_pairs_Å": {"Sr–Rh": 3.38, "Sr–Ir": 3.39, "Sr–Sr": 3.9, "Rh–Ir": 3.92}, "lowest_mixture_of_other_formulas": [{"formula": "Sr5Ir3O12", "space_group": "P-62m", "share_of_atoms": 0.667, "formation_energy_eV_per_atom": -2.079, "structure_is_by_analogy": true}, {"formula": "Sr3Rh16O32", "space_group": "P-1", "share_of_atoms": 0.17, "formation_energy_eV_per_atom": -1.254, "structure_is_from": "the Materials Project"}, {"formula": "SrRh2O4", "space_group": "Pnma", "share_of_atoms": 0.163, "formation_energy_eV_per_atom": -1.602, "structure_is_by_analogy": true}], "energy_above_that_mixture_meV_per_atom": 26}, "structure": {"cell": {"a": 9.652, "b": 5.52, "c": 5.665, "beta": 125.68}, "sites": [["Sr", "4i", 0.2513, 0, 0.7442], ["Rh", "2a", 0, 0, 0], ["Ir", "2d", 0, 0.5, 0.5], ["O", "4i", 0.2537, 0, 0.1726], ["O", "8j", 0.0469, 0.2507, 0.3048]], "relaxed_in": "r²SCAN", "before_relaxation": {"source": "a calculated one from the Alexandria database", "space_group": "C2/m", "cell": {"a": 9.77, "b": 5.576, "c": 5.742, "beta": 125.49}, "sites": [["Sr", "4i", 0.2504, 0, 0.7424], ["Rh", "2a", 0, 0, 0], ["Ir", "2d", 0, 0.5, 0.5], ["O", "4i", 0.2541, 0, 0.168], ["O", "8j", 0.0505, 0.2513, 0.3078]]}}, "notes_on_the_results": {"notes": ["The states at the Fermi level are averaged over about 0.1 eV. Its bands overlap so little that this average may be what gives it most of them, so they and the Sommerfeld coefficient are only rough.", "Through its 11 O, Sr shares faces with 4 Sr, 3 Rh and 3 Ir, edges with 2 Sr, 1 Rh and 1 Ir, and corners with 10 Sr. Through its 6 O, Rh shares faces with 6 Sr, edges with 2 Sr, and corners with 6 Ir. Through its 6 O, Ir shares faces with 6 Sr, edges with 2 Sr, and corners with 6 Rh.", "Another structure of this formula, one built by analogy with a form of Ca₂RhIrO₆, in space group C2/m too but with its atoms arranged differently, lies 26 meV per atom below the crystal. That structure has a formation energy of −1.861 eV per atom and 12.2 Å³ per atom, and is listed with 10 atoms in its primitive cell. On its own mesh of k-points, that structure's gap is zero in r²SCAN (a full calculation may find another magnetic order, and a gap that differs by about 1 eV).", "It has no gap, as the valence and conduction bands overlap, by at least 0.13 eV.", "Its bands and formation energy have no values with spin–orbit coupling, since the run with it ended with other moments than the run without, which may or may not be the coupling's doing. Those runs have no gap, with the coupling or without it."]}, "run_times": {"relaxation_and_ground_state": ["The learned potential PET-MAD, first guess at the structure, which DFT may not use (10 atoms): 10 s on 4 vCPUs (Intel Xeon).", "r²SCAN single point, 5 runs (10 atoms): from 15 s (72 k-points, spin-polarised) to 30 s (6×6×6 k-mesh, spin-polarised, light settings) on 4 vCPUs (Intel Xeon), summing to 1.9 min.", "r²SCAN single point, 11 runs (spin-polarised): from 7 s (20 atoms, 108 k-points, light settings) to 46 s (20 atoms, 405 k-points) on 16 vCPUs, summing to 3.0 min.", "r²SCAN relaxation, 2 runs (spin-polarised, 5 steps): 12 s (10 atoms, 300 k-points) and 31 s (20 atoms, 192 k-points) on 16 vCPUs (AMD EPYC).", "r²SCAN single point with band energies, 2 runs (20 atoms, 405 k-points, spin-polarised): 36 s (bands at 36 k-points) and 50 s (bands at 242 k-points) on 16 vCPUs (AMD EPYC).", "r²SCAN single point with density of states (20 atoms, 81 k-points, 648-point k-mesh for the density of states, spin-polarised): 29 s on 16 vCPUs (AMD EPYC).", "r²SCAN+SOC single point with density of states (20 atoms, 81 k-points, 648-point k-mesh for the density of states): 4.5 min on 16 vCPUs (AMD EPYC).", "r²SCAN+SOC single point with density of states (20 atoms, 81 k-points, 648-point k-mesh for the density of states): 6.1 min on 32 vCPUs (Intel Xeon).", "r²SCAN+SOC single point with band energies, 2 runs (20 atoms, 81 k-points, bands at 12 k-points): 37 to 50 s each on 16 vCPUs.", "r²SCAN+SOC single point with density of states (20 atoms, 81 k-points, 648-point k-mesh for the density of states): 82 s on 16 vCPUs (AMD EPYC).", "Together these used 6.8 vCPU-hours."]}}